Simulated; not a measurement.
{"material": "P6₃/mmc Nb₂AlC(0001) on Cmcm CrB(111)", "family": "joints between two conductors", "design": {"substrate": "CrB", "film": "Nb2AlC", "fit": 1}, "method": "One abrupt interface between two stoichiometric slabs in vacuum, at 0 K, with the film strained to the substrate. Indices are on the axes of each space group's standard setting. Each crystal was relaxed beforehand in r²SCAN+rVV10 in VASP. The learned potential PET-MAD ranked its faces and endings, and with D3 chose the arrangement, and but for magnetic metals and some other magnets set the film's thinning and inner displacements and each slab's far face, which DFT holds as they are. r²SCAN+rVV10 in our DFT code (PAW, 480 eV, dipole correction) relaxed up to 6 Å on each side of the interface, and the same atoms of each slab alone, for up to three pairs of endings. The values are those of the pair with the highest work of separation less the cost of its two cuts, which is the potential's less what the bare slabs gain in DFT.", "check_against_measurements": {"summary": "The works were compared with published values for 30 pairs. The 6 pairs of solid elements, whose values rest on estimated surface energies, were 0.27 J/m² off (root mean square), but the 24 of a metal on a carbide, nitride or boride, mostly measured as liquid drops and then raised by 28% (the median by which the solid metals' calculated surface energies exceed their liquids' measured surface tensions), were 1.3 J/m² too high on average, and their differences hardly beat predicting none (1.15 against 1.26 J/m²). The work functions of 41 faces, nearly all of elements, were 0.31 eV off, and 0.11 eV too low on average. Works between other compounds, and the distance, are unchecked. About a fifth of the library was added after this comparison: most of its magnets, ordered alloys and semimetals, every crystal of over 24 atoms, and those with Pr, Nd or a noble gas.", "properties": {"work of separation": {"bar": "missed, with an error in a change of 1.18 J/m², against a bar of 0.45 and 1.44 for predicting no change", "least_change_taken_as_resolved": "1.45 J/m²"}, "contact potential": {"bar": "missed, with an error in a change of 0.41 eV, against a bar of 0.30 and 0.82 for predicting no change", "least_change_taken_as_resolved": "0.45 eV"}}}, "warnings": ["Nothing tests how far the two crystals would react in time, or whether this interface could be grown. Other faces, endings or oxygen contents can give very different values."], "caution": "Some of these results are doubtful; see the notes after them.", "substrate": {"formula": "CrB", "space_group": "Cmcm", "lattice_lengths_A": [2.905, 7.79, 2.899], "face": "(111)", "cells_in_the_ending": 1, "outer_planes_before_relaxing": "CrB, CrB at 0.7 Å, CrB at 2.1 Å, CrB at 2.6 Å", "on_the_relaxed_bare_face": "each element's outermost atom lies at a depth of 0.0 Å for B and 0.3 Å for Cr", "bare_work_function_eV": 5.13}, "film": {"formula": "Nb2AlC", "space_group": "P6_3/mmc", "lattice_lengths_A": [3.097, 3.097, 13.922], "face": "(0001)", "cells_in_the_ending": 1, "outer_planes_before_relaxing": "Nb, C at 1.3 Å, Nb at 2.5 Å", "on_the_relaxed_bare_face": "each element's outermost atom lies at a depth of 0.0 Å for Nb, 1.2 Å for C and 4.7 Å for Al", "note": "The lattice lengths are the unstrained crystal's, and the bare levels the strained film's.", "bare_work_function_eV": 4.83}, "fit": "14 cells of Nb₂AlC(0001) on 7 of CrB(111), with [5-4-10] along [31-4], in 115.7 Å² and 280 atoms; the film is strained by +1.2% and −1.7% in the plane and +0.4% along its normal", "values": {"work_of_separation_J_per_m2": 5.3, "shortest_distance_across_A": 2.2, "contact_potential_eV": -0.3}, "standard_errors": {}, "definitions": {"work_of_separation_J_per_m2": "The energy to part the interface into two relaxed slabs, with the film still strained.", "shortest_distance_across_A": "The shortest distance between an atom of the substrate and one of the film.", "contact_potential_eV": "The film's work function less the substrate's, on the bare faces that join."}, "search": ["the learned potential PET-MAD, with D3's dispersion, relaxed 32 placings of 2 pairs of endings, and has a work of separation of 5.79 J/m² for this one", "CrB ends, before relaxing and in one cell of its face, in CrB, CrB at 0.7 Å, CrB at 2.1 Å, CrB at 2.6 Å", "Nb₂AlC ends, before relaxing and in one cell of its face, in Nb, C at 1.3 Å, Nb at 2.5 Å"], "other_endings": [], "bonding": "shortest distance across 2.20 Å (Nb–B, the film's atom first); contacts within 1.17 times their covalent radii and 0.7 Å of both atoms' shortest: Nb–B 21.6 per nm² at 2.20–2.88 Å, Nb–Cr 16.4 per nm² at 2.44–3.14 Å", "structure": {"cell_A": [[-7.179, -4.028, 0.0], [7.188, -12.084, 0.0], [0.0, 0.0, 38.4]], "symbols": "B Cr Cr B B Cr Cr B B Cr Cr B B Cr Cr B B Cr Cr B B Cr Cr B B Cr Cr B B Cr Cr B B Cr Cr B B Cr Cr B B Cr Cr B B Cr Cr B B Cr Cr B B Cr Cr B B Cr Cr B B Cr Cr B B Cr Cr B B Cr Cr B B Cr Cr B B Cr Cr B B Cr Cr B B Cr Cr B B Cr Cr B B Cr Cr B B Cr Cr B B Cr Cr B B Cr Cr B B Cr Cr B B Cr Cr B B Cr Cr B B Cr Cr B B Cr Cr B B Cr Cr B B Cr Cr B B Cr Cr B B Cr Cr B B Cr Cr B B Cr Cr B B Cr Cr B B Cr Cr B B Cr Cr B B Cr Cr B Al Nb C Nb Al Nb C Nb Al Nb C Nb Al Nb C Nb Al Nb C Nb Al Nb C Nb Al Nb C Nb Al Nb C Nb Al Nb C Nb Al Nb C Nb Al Nb C Nb Al Nb C Nb Al Nb C Nb Al Nb C Nb Al Nb C Nb Al Nb C Nb Al Nb C Nb Al Nb C Nb Al Nb C Nb Al Nb C Nb Al Nb C Nb Al Nb C Nb Al Nb C Nb Al Nb C Nb Al Nb C Nb Al Nb C Nb Al Nb C Nb Al Nb C Nb", "substrate_atoms": 168, "positions_from_the_learned_potential_A": [[-0.52, -8.75, 7.1], [1.49, -8.2, 7.42], [0.48, -10.7, 7.7], [2.54, -10.04, 7.57], [1.55, -9.39, 9.06], [-0.53, -8.76, 9.26], [2.56, -11.23, 9.58], [0.5, -10.61, 9.78], [-0.52, -9.9, 11.04], [1.53, -9.29, 11.19], [0.51, -11.74, 11.59], [2.56, -11.14, 11.75], [1.54, -10.42, 13.0], [-0.52, -9.81, 13.16], [1.52, -8.24, 13.58], [0.52, -11.67, 13.71], [-0.53, -10.95, 14.91], [1.54, -10.33, 15.13], [-0.54, -8.76, 15.54], [1.49, -8.14, 15.72], [1.6, -11.44, 17.15], [-0.5, -10.86, 16.91], [1.51, -9.31, 17.41], [-0.61, -8.84, 17.73], [-1.55, -4.72, 7.1], [0.46, -4.18, 7.42], [-0.55, -6.67, 7.7], [1.51, -6.01, 7.57], [0.52, -5.36, 9.06], [-1.55, -4.73, 9.26], [1.54, -7.2, 9.58], [-0.52, -6.58, 9.78], [-1.54, -5.87, 11.04], [0.51, -5.26, 11.19], [-0.52, -7.72, 11.59], [1.53, -7.11, 11.75], [0.51, -6.39, 13.0], [-1.54, -5.78, 13.16], [0.51, -4.21, 13.58], [-0.53, -7.63, 13.74], [-1.56, -6.9, 15.0], [0.48, -6.3, 15.15], [-1.54, -4.71, 15.55], [0.49, -4.11, 15.71], [0.45, -7.5, 17.08], [-1.54, -6.82, 17.14], [0.47, -5.28, 17.44], [-1.56, -4.57, 17.72], [4.61, -12.78, 7.1], [6.62, -12.23, 7.42], [-1.58, -2.64, 7.7], [0.48, -1.98, 7.57], [-0.5, -1.34, 9.06], [4.61, -12.79, 9.26], [0.51, -3.17, 9.58], [-1.55, -2.55, 9.78], [-2.57, -1.84, 11.04], [-0.52, -1.23, 11.19], [-1.55, -3.69, 11.59], [0.5, -3.08, 11.75], [-0.52, -2.36, 13.0], [-2.57, -1.76, 13.16], [6.68, -12.26, 13.56], [-1.54, -3.61, 13.73], [-2.56, -2.88, 14.97], [-0.51, -2.27, 15.13], [4.65, -12.79, 15.43], [6.68, -12.16, 15.69], [-0.5, -3.37, 17.04], [-2.53, -2.71, 17.08], [-0.48, -1.18, 17.39], [4.68, -12.69, 17.42], [3.58, -8.75, 7.1], [-1.58, -12.23, 7.42], [4.58, -10.7, 7.7], [-0.54, -14.06, 7.57], [-1.52, -13.42, 9.06], [3.58, -8.76, 9.26], [6.67, -11.23, 9.58], [4.61, -10.61, 9.78], [3.59, -9.9, 11.04], [-1.54, -13.32, 11.19], [4.61, -11.74, 11.59], [-0.52, -15.17, 11.75], [5.64, -10.42, 13.0], [3.59, -9.81, 13.16], [-1.55, -12.28, 13.54], [4.61, -11.64, 13.71], [3.62, -10.93, 15.0], [5.66, -10.32, 15.12], [3.56, -8.76, 15.57], [-1.58, -12.16, 15.63], [5.75, -11.4, 17.94], [3.72, -10.88, 17.12], [-1.46, -13.28, 17.29], [3.62, -8.86, 17.78], [2.56, -4.72, 7.1], [-2.61, -8.2, 7.42], [3.56, -6.67, 7.7], [-1.57, -10.04, 7.57], [-2.55, -9.39, 9.06], [2.55, -4.73, 9.26], [-1.54, -11.23, 9.58], [3.58, -6.58, 9.78], [2.56, -5.87, 11.04], [-2.57, -9.29, 11.19], [3.58, -7.72, 11.59], [-1.54, -11.14, 11.75], [-2.57, -10.42, 13.0], [2.56, -5.78, 13.16], [-2.58, -8.24, 13.58], [3.57, -7.64, 13.73], [2.53, -6.91, 14.99], [-2.6, -10.35, 15.12], [2.54, -4.72, 15.58], [-2.6, -8.13, 15.72], [-2.59, -11.53, 17.13], [2.51, -6.84, 17.13], [-2.58, -9.43, 17.32], [2.59, -4.69, 17.77], [-5.65, -4.72, 7.1], [-3.64, -4.18, 7.42], [-4.65, -6.67, 7.7], [-2.59, -6.01, 7.57], [-3.58, -5.36, 9.06], [-5.66, -4.73, 9.26], [-2.57, -7.2, 9.58], [-4.63, -6.58, 9.78], [-5.65, -5.87, 11.04], [-3.6, -5.26, 11.19], [-4.62, -7.72, 11.59], [-2.57, -7.11, 11.75], [-3.6, -6.39, 13.0], [-5.65, -5.78, 13.16], [-3.59, -4.21, 13.58], [-4.62, -7.63, 13.75], [1.54, -2.88, 14.99], [-3.6, -6.3, 15.18], [-5.63, -4.71, 15.58], [-3.59, -4.09, 15.72], [-3.57, -7.47, 17.16], [1.54, -2.79, 17.1], [-3.53, -5.26, 17.4], [-5.54, -4.66, 17.81], [0.51, -12.78, 7.1], [2.52, -12.23, 7.42], [1.51, -14.72, 7.7], [3.57, -14.06, 7.57], [2.58, -13.42, 9.06], [0.5, -12.79, 9.26], [-3.6, -3.17, 9.58], [1.53, -14.64, 9.78], [0.51, -13.92, 11.04], [2.56, -13.32, 11.19], [-5.65, -3.69, 11.59], [-3.6, -3.08, 11.75], [2.56, -14.44, 13.0], [0.51, -13.84, 13.16], [2.57, -12.26, 13.56], [-5.65, -3.6, 13.74], [0.52, -14.96, 15.0], [2.57, -14.35, 15.13], [0.55, -12.76, 15.52], [2.58, -12.14, 15.7], [-4.57, -3.39, 17.06], [0.55, -14.83, 17.14], [2.63, -13.31, 17.41], [0.5, -12.67, 17.67], [-0.27, -12.6, 31.3], [1.43, -13.17, 29.08], [1.08, -11.43, 27.84], [-0.29, -12.58, 26.58], [1.42, -13.14, 24.34], [-0.3, -12.55, 22.1], [1.07, -11.42, 20.82], [1.41, -13.21, 19.72], [5.88, -11.45, 31.3], [-6.79, -3.96, 29.08], [0.06, -14.31, 27.84], [5.87, -11.43, 26.58], [-6.8, -3.94, 24.34], [5.84, -11.45, 22.14], [0.01, -14.32, 20.92], [-6.88, -3.98, 19.67], [2.81, -12.02, 31.3], [4.5, -12.59, 29.08], [4.16, -10.86, 27.84], [2.79, -12.0, 26.58], [4.49, -12.57, 24.34], [2.77, -12.0, 22.12], [4.13, -10.89, 20.9], [4.5, -12.64, 19.61], [0.75, -1.67, 31.3], [-4.73, -6.26, 29.08], [-5.08, -4.53, 27.84], [0.73, -1.64, 26.58], [-4.74, -6.24, 24.34], [0.7, -1.67, 22.11], [-5.09, -4.54, 20.88], [-4.75, -6.24, 19.6], [-2.33, -2.24, 31.3], [-0.63, -2.81, 29.08], [-0.98, -1.07, 27.84], [-2.35, -2.22, 26.58], [-0.64, -2.79, 24.34], [-2.37, -2.25, 22.1], [-1.01, -1.14, 20.87], [-0.65, -2.91, 19.48], [1.78, -14.9, 31.3], [-3.71, -3.38, 29.08], [3.13, -13.73, 27.84], [1.76, -14.88, 26.58], [-3.72, -3.36, 24.34], [1.75, -14.91, 22.13], [3.12, -13.78, 20.89], [-3.79, -3.43, 19.48], [-4.38, -8.0, 31.3], [-2.68, -8.56, 29.08], [-3.03, -6.83, 27.84], [-4.4, -7.97, 26.58], [-2.69, -8.54, 24.34], [-4.37, -7.96, 22.14], [-3.04, -6.81, 20.9], [-2.62, -8.47, 19.58], [-0.27, -4.54, 31.3], [1.42, -5.11, 29.08], [1.08, -3.38, 27.84], [-0.29, -4.52, 26.58], [1.41, -5.09, 24.34], [-0.3, -4.5, 22.13], [1.07, -3.36, 20.88], [1.48, -5.09, 19.75], [-3.35, -5.12, 31.3], [-1.66, -5.68, 29.08], [-2.0, -3.95, 27.84], [-3.37, -5.1, 26.58], [-1.67, -5.66, 24.34], [-3.39, -5.09, 22.12], [-2.04, -3.95, 20.84], [-1.64, -5.69, 19.7], [-2.32, -10.3, 31.3], [-0.63, -10.86, 29.08], [-0.97, -9.13, 27.84], [-2.34, -10.28, 26.58], [-0.64, -10.84, 24.34], [-2.29, -10.25, 22.09], [-0.92, -9.1, 20.82], [-0.58, -10.79, 19.45], [1.78, -6.85, 31.3], [3.48, -7.41, 29.08], [3.13, -5.68, 27.84], [1.76, -6.82, 26.58], [3.46, -7.39, 24.34], [1.8, -6.83, 22.13], [3.2, -5.66, 20.89], [3.57, -7.35, 19.57], [-1.3, -7.42, 31.3], [0.4, -7.99, 29.08], [0.05, -6.25, 27.84], [-1.32, -7.4, 26.58], [0.39, -7.96, 24.34], [-1.29, -7.4, 22.12], [0.08, -6.23, 20.93], [0.47, -7.86, 19.55], [3.83, -9.15, 31.3], [5.53, -9.71, 29.08], [-2.0, -12.01, 27.84], [3.81, -9.12, 26.58], [5.52, -9.69, 24.34], [3.83, -9.1, 22.11], [-1.96, -11.98, 20.83], [5.46, -9.78, 19.66], [0.75, -9.72, 31.3], [2.45, -10.29, 29.08], [2.1, -8.55, 27.84], [0.74, -9.7, 26.58], [2.44, -10.27, 24.34], [0.75, -9.68, 22.07], [2.16, -8.52, 20.84], [2.48, -10.26, 19.61]], "relaxed_positions_A": [[-0.52, -8.75, 7.1], [1.49, -8.2, 7.42], [0.48, -10.7, 7.7], [2.54, -10.04, 7.57], [1.55, -9.39, 9.06], [-0.53, -8.76, 9.26], [2.56, -11.23, 9.58], [0.5, -10.61, 9.78], [-0.52, -9.9, 11.04], [1.53, -9.29, 11.19], [0.51, -11.74, 11.59], [2.56, -11.14, 11.75], [1.54, -10.42, 13.0], [-0.52, -9.81, 13.16], [1.53, -8.23, 13.59], [0.52, -11.67, 13.72], [-0.51, -10.94, 14.92], [1.56, -10.33, 15.14], [-0.53, -8.76, 15.56], [1.52, -8.14, 15.74], [1.62, -11.43, 17.14], [-0.46, -10.86, 16.92], [1.52, -9.32, 17.44], [-0.6, -8.83, 17.74], [-1.55, -4.72, 7.1], [0.46, -4.18, 7.42], [-0.55, -6.67, 7.7], [1.51, -6.01, 7.57], [0.52, -5.36, 9.06], [-1.55, -4.73, 9.26], [1.54, -7.2, 9.58], [-0.52, -6.58, 9.78], [-1.54, -5.87, 11.04], [0.51, -5.26, 11.19], [-0.52, -7.72, 11.59], [1.53, -7.11, 11.75], [0.51, -6.39, 13.0], [-1.54, -5.78, 13.16], [0.51, -4.2, 13.59], [-0.53, -7.63, 13.75], [-1.55, -6.9, 15.01], [0.5, -6.31, 15.18], [-1.54, -4.72, 15.58], [0.5, -4.11, 15.73], [0.47, -7.5, 17.1], [-1.52, -6.84, 17.16], [0.48, -5.29, 17.45], [-1.56, -4.58, 17.74], [4.61, -12.78, 7.1], [6.62, -12.23, 7.42], [-1.58, -2.64, 7.7], [0.48, -1.98, 7.57], [-0.5, -1.34, 9.06], [4.61, -12.79, 9.26], [0.51, -3.17, 9.58], [-1.55, -2.55, 9.78], [-2.57, -1.84, 11.04], [-0.52, -1.23, 11.19], [-1.55, -3.69, 11.59], [0.5, -3.08, 11.75], [-0.52, -2.36, 13.0], [-2.57, -1.76, 13.16], [6.68, -12.26, 13.58], [-1.54, -3.61, 13.74], [-2.56, -2.88, 14.99], [-0.5, -2.26, 15.15], [4.67, -12.78, 15.46], [6.68, -12.14, 15.72], [-0.5, -3.38, 17.06], [-2.52, -2.72, 17.1], [-0.47, -1.19, 17.42], [4.69, -12.7, 17.45], [3.58, -8.75, 7.1], [-1.58, -12.23, 7.42], [4.58, -10.7, 7.7], [-0.54, -14.06, 7.57], [-1.52, -13.42, 9.06], [3.58, -8.76, 9.26], [6.67, -11.23, 9.58], [4.61, -10.61, 9.78], [3.59, -9.9, 11.04], [-1.54, -13.32, 11.19], [4.61, -11.74, 11.59], [-0.52, -15.17, 11.75], [5.64, -10.42, 13.0], [3.59, -9.81, 13.16], [-1.54, -12.27, 13.56], [4.62, -11.64, 13.72], [3.64, -10.92, 15.01], [5.68, -10.31, 15.13], [3.6, -8.76, 15.59], [-1.55, -12.15, 15.66], [5.77, -11.4, 17.94], [3.74, -10.87, 17.12], [-1.42, -13.27, 17.34], [3.63, -8.86, 17.84], [2.56, -4.72, 7.1], [-2.61, -8.2, 7.42], [3.56, -6.67, 7.7], [-1.57, -10.04, 7.57], [-2.55, -9.39, 9.06], [2.55, -4.73, 9.26], [-1.54, -11.23, 9.58], [3.58, -6.58, 9.78], [2.56, -5.87, 11.04], [-2.57, -9.29, 11.19], [3.58, -7.72, 11.59], [-1.54, -11.14, 11.75], [-2.57, -10.42, 13.0], [2.56, -5.78, 13.16], [-2.58, -8.23, 13.6], [3.57, -7.64, 13.74], [2.55, -6.91, 15.01], [-2.58, -10.34, 15.14], [2.56, -4.74, 15.59], [-2.59, -8.13, 15.75], [-2.56, -11.53, 17.16], [2.53, -6.85, 17.15], [-2.56, -9.43, 17.36], [2.59, -4.69, 17.8], [-5.65, -4.72, 7.1], [-3.64, -4.18, 7.42], [-4.65, -6.67, 7.7], [-2.59, -6.01, 7.57], [-3.58, -5.36, 9.06], [-5.66, -4.73, 9.26], [-2.57, -7.2, 9.58], [-4.63, -6.58, 9.78], [-5.65, -5.87, 11.04], [-3.6, -5.26, 11.19], [-4.62, -7.72, 11.59], [-2.57, -7.11, 11.75], [-3.6, -6.39, 13.0], [-5.65, -5.78, 13.16], [-3.6, -4.2, 13.6], [-4.62, -7.64, 13.76], [1.55, -2.87, 15.01], [-3.59, -6.31, 15.19], [-5.62, -4.72, 15.62], [-3.58, -4.09, 15.74], [-3.56, -7.47, 17.2], [1.55, -2.8, 17.11], [-3.53, -5.26, 17.43], [-5.56, -4.68, 17.83], [0.51, -12.78, 7.1], [2.52, -12.23, 7.42], [1.51, -14.72, 7.7], [3.57, -14.06, 7.57], [2.58, -13.42, 9.06], [0.5, -12.79, 9.26], [-3.6, -3.17, 9.58], [1.53, -14.64, 9.78], [0.51, -13.92, 11.04], [2.56, -13.32, 11.19], [-5.65, -3.69, 11.59], [-3.6, -3.08, 11.75], [2.56, -14.44, 13.0], [0.51, -13.84, 13.16], [2.58, -12.25, 13.59], [-5.64, -3.6, 13.76], [0.53, -14.95, 15.02], [2.58, -14.35, 15.16], [0.58, -12.77, 15.53], [2.6, -12.14, 15.72], [-4.56, -3.39, 17.1], [0.58, -14.85, 17.15], [2.64, -13.29, 17.42], [0.55, -12.67, 17.67], [-0.31, -12.58, 31.34], [1.39, -13.15, 29.12], [1.04, -11.41, 27.89], [-0.33, -12.56, 26.63], [1.38, -13.13, 24.39], [-0.34, -12.55, 22.12], [1.04, -11.42, 20.83], [1.37, -13.23, 19.74], [5.85, -11.43, 31.34], [-6.82, -3.94, 29.12], [0.02, -14.29, 27.89], [5.83, -11.41, 26.63], [-6.84, -3.92, 24.39], [5.8, -11.45, 22.19], [-0.03, -14.32, 20.95], [-6.91, -3.97, 19.71], [2.77, -12.01, 31.34], [4.46, -12.57, 29.12], [4.12, -10.84, 27.89], [2.75, -11.98, 26.63], [4.45, -12.55, 24.39], [2.73, -12.0, 22.14], [4.1, -10.9, 20.95], [4.48, -12.64, 19.64], [0.71, -1.65, 31.34], [-4.77, -6.24, 29.12], [-5.12, -4.51, 27.89], [0.69, -1.63, 26.63], [-4.78, -6.22, 24.39], [0.67, -1.66, 22.14], [-5.13, -4.54, 20.91], [-4.75, -6.24, 19.64], [-2.37, -2.23, 31.34], [-0.67, -2.79, 29.12], [-1.02, -1.06, 27.89], [-2.39, -2.2, 26.63], [-0.68, -2.77, 24.39], [-2.4, -2.24, 22.13], [-1.04, -1.12, 20.91], [-0.65, -2.91, 19.5], [1.74, -14.88, 31.34], [-3.75, -3.37, 29.12], [3.09, -13.72, 27.89], [1.72, -14.86, 26.63], [-3.76, -3.34, 24.39], [1.71, -14.91, 22.17], [3.09, -13.77, 20.91], [-3.81, -3.42, 19.53], [-4.42, -7.98, 31.34], [-2.72, -8.54, 29.12], [-3.06, -6.81, 27.89], [-4.43, -7.96, 26.63], [-2.73, -8.52, 24.39], [-4.4, -7.95, 22.17], [-3.06, -6.8, 20.93], [-2.66, -8.47, 19.6], [-0.31, -4.53, 31.34], [1.38, -5.09, 29.12], [1.04, -3.36, 27.89], [-0.33, -4.5, 26.63], [1.37, -5.07, 24.39], [-0.34, -4.49, 22.16], [1.05, -3.36, 20.91], [1.47, -5.08, 19.76], [-3.39, -5.1, 31.34], [-1.69, -5.67, 29.12], [-2.04, -3.93, 27.89], [-3.41, -5.08, 26.63], [-1.7, -5.65, 24.39], [-3.41, -5.08, 22.14], [-2.07, -3.94, 20.86], [-1.67, -5.68, 19.71], [-2.36, -10.28, 31.34], [-0.67, -10.85, 29.12], [-1.01, -9.11, 27.89], [-2.38, -10.26, 26.63], [-0.68, -10.82, 24.39], [-2.32, -10.23, 22.12], [-0.95, -9.08, 20.84], [-0.64, -10.8, 19.46], [1.74, -6.83, 31.34], [3.44, -7.39, 29.12], [3.09, -5.66, 27.89], [1.72, -6.81, 26.63], [3.43, -7.37, 24.39], [1.76, -6.82, 22.16], [3.17, -5.65, 20.93], [3.55, -7.35, 19.62], [-1.34, -7.4, 31.34], [0.36, -7.97, 29.12], [0.01, -6.24, 27.89], [-1.36, -7.38, 26.63], [0.35, -7.95, 24.39], [-1.32, -7.39, 22.15], [0.06, -6.22, 20.95], [0.45, -7.86, 19.58], [3.79, -9.13, 31.34], [5.49, -9.7, 29.12], [-2.04, -11.99, 27.89], [3.77, -9.11, 26.63], [5.48, -9.67, 24.39], [3.78, -9.1, 22.15], [-2.0, -11.98, 20.87], [5.41, -9.79, 19.69], [0.72, -9.71, 31.34], [2.41, -10.27, 29.12], [2.07, -8.54, 27.89], [0.7, -9.68, 26.63], [2.4, -10.25, 24.39], [0.71, -9.68, 22.09], [2.12, -8.52, 20.86], [2.47, -10.27, 19.63]], "largest_force_eV_per_A": 0.039}, "notes_on_the_results": {"warnings": ["The crystals have begun to react or mix, and the values include that. These atoms have lost at least half of their shortest bonds to their own crystal, and are bonded to the other: 1 B of CrB (from B to Nb)."]}, "run_times": ["structure search with the learned potential PET-MAD and D3 (280 atoms): 397 s on 16 vCPUs (AMD EPYC).", "r²SCAN+rVV10 relaxation of a slab in our DFT code, 3 runs (112 to 280 atoms): 165 to 987 s each on 16 vCPUs (Intel Xeon).", "r²SCAN+rVV10 single point of a slab in our DFT code, 3 runs (112 to 280 atoms): 95 to 631 s each on 16 vCPUs (Intel Xeon)."]}